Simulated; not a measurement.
{"formula": "VF3", "space_group": "C2/c", "property": "band gap", "method": {"name": "HSE06, without phonons or spin–orbit coupling", "program": "dft", "known_error": "In our tests on 44 magnetic insulators of 3d metals, HSE06 missed the measured gap, mostly an edge of absorption, by 0.7 eV on average, and was usually too wide."}, "notes": ["Excitations within a partly filled d shell can absorb light far below this gap.", "The remaining notes are on the crystal's structure and ground state.", "The crystal's structure is within 0.1 Å of space group R-3c.", "r²SCAN+U can choose the wrong magnetic order, or give one to a crystal that really has none."], "structure": {"cell": {"a": 8.758, "b": 5.115, "c": 5.327, "beta": 122.7}, "sites": [["V", "4c", 0.25, 0.25, 0], ["F", "4e", 0, 0.636, 0.25], ["F", "8f", 0.1936, 0.0658, 0.2527]], "relaxed_in": "r²SCAN+U (U = 1 eV on V)", "starting_structure": "a calculated one from the Materials Project"}, "values": {"band_gap_eV": 2.9, "gap_type": "direct", "valence_top_at": "Γ", "conduction_bottom_at": "Γ", "least_direct_gap_eV": 2.9, "sizes_of_the_largest_moments_within_atomic_spheres_μB": {"V": 1.54}}, "ground_state": {"method": "r²SCAN+U", "program": "dft", "energy_above_hull_meV_per_atom": 0, "band_gap_eV": 1.27, "magnetic_order": "ferromagnetic"}, "notes_on_the_results": {"notes": ["Both edges belong to the majority spin."]}, "run_times": {"this_property": ["HSE06 single point with band energies (8 atoms, 4×4×4 k-mesh, bands at 2 k-points, spin-polarised): 30 s on 16 vCPUs (AMD EPYC)."]}}